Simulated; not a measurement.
{"material": "amorphous SiO₂/largely crystalline HfO₂ with an oxide layer of 50% Be and 50% Cs", "family": "dipole layers between amorphous silica and largely crystalline hafnia", "design": {"dopant": "Cs", "codopant": "Be", "share": 50}, "added_cations_1e14_per_cm2": {"Be": 3.63, "Cs": 3.63}, "method": "Learned potentials made this structure. NEP89 quenched the two films, and PET-MAD relaxed them, and then, with every mass set to 25 u, melted the middle of the stack at 5000 K, held it at 3200 K for 4.5 ps, cooled it to 1400 K in 9 ps and then to 100 K, and relaxed it. r²SCAN at 500 eV (PAW, Γ point, dipole correction) then relaxed it for up to 12 steps, towards 0.12 eV/Å. Atoms tagged 0 stayed where the potentials put them, and those tagged 2 moved as one body. The undoped stacks' and crystalline oxides' values were calculated beforehand in the DFT code, with the same PAW files. A threshold shift is the vacuum step of a blank, which is the same stack with a layer of HfO₂, less this stack's.", "check_against_measurements": "This method missed its check: for six elements, differences between mean shifts were 0.32 V off, where 0.25 was allowed and predicting no change gives 0.44. That supports a large change's direction, and not its size. The other quantities are unchecked. No measured shift was compared for Be. No measured shift was compared for Cs.", "limits": "There is no silicon channel, gate metal or fixed charge, and the layer was put at the interface by hand. The potentials have no explicit long-range electrostatics. PET-MAD's energies favour large dipoles more than r²SCAN's do, so it probably exaggerates differences between layers. The slab's free faces can set its gap. The melt's height is fixed by an assumed volume for each oxide, which the added thickness mostly repeats.", "note": "This is one small glass. Its step scatters from glass to glass by 0.6 to 1.2 V, depending on the layer, so only the mean of many is a prediction. A state's shares are as the DFT code divides it among the atoms, and another division would give other shares.", "zero_of_the_shifts": "The blank only adds HfO₂ to HfO₂, which should shift nothing, yet its vacuum step lies 0.26 ± 0.05 V from that of the stack with no layer, for an unknown cause. So the zero of these shifts is unsure by about that much, and those from the blank were mostly more negative than the measured ones.", "threshold_shift_of_all_cells_V": {"mean": -1.373, "standard_error": 0.101, "cells": 124, "mean_from_the_stack_with_no_layer": -1.105}, "r2SCAN": {"vacuum_step_hafnia_less_silica_eV": 0.413, "slab_gap_eV": 3.195, "highest_filled_state_shares": {"O": 0.95, "Si": 0.0, "Hf": 0.04, "Be": 0.01, "Cs": 0.0}, "lowest_empty_state_shares": {"O": 0.68, "Si": 0.19, "Hf": 0.01, "Be": 0.01, "Cs": 0.11}, "threshold_shift_V": -1.503, "largest_force_left_eV_per_angstrom": 0.097, "dopants": {"Be": {"effective_coordination_number": 3.41, "oxygen_bond_angstrom": 1.598, "share_of_its_oxygens_on_Si": 0.07, "share_of_its_oxygens_on_Hf": 0.93}, "Cs": {"effective_coordination_number": 5.89, "oxygen_bond_angstrom": 3.141, "share_of_its_oxygens_on_Si": 0.25, "share_of_its_oxygens_on_Hf": 0.8}}, "Si_O_Si_bridges": 47, "oxygens_on_one_Si": 2, "O_O_bonds": 0}, "structure_from_the_learned_potentials": {"cell_angstrom": [10.5, 10.5, 29.0], "elements": "O O O Si O O Si Si O O O O O O Si O O Si Si O O O Si O O Si Si Si Si O O O Si Si O O O O O O O O O Si O Si O O O O O O Si Si Si O Si O Si O Si O O Si O Si Si O O O O O O O Hf Hf O O O Hf O O O Hf O Hf Hf O O O O Hf O Hf O O Hf O Hf O Hf O O Hf O Hf O O O O O O Hf O O O O Hf Hf Hf O O O O O Hf O Hf O O O Hf Hf Hf O O Hf O Hf O O O O O Be Cs O Be O Cs Cs Be O Be O Cs O O", "tags": "01010100010011000111100111110000001010000111001100110011100000001111001121211112211112222111111121111222212212222111221122211112121121122122112111111111111111", "positions_angstrom": [[1.491, 1.993, 8.675], [2.226, 4.226, 10.175], [9.067, 2.102, 5.169], [4.786, 9.101, 11.333], [9.126, 8.83, 7.326], [2.597, 6.132, 11.941], [10.117, 4.784, 8.05], [3.852, 3.66, 6.338], [1.049, 8.034, 7.393], [5.084, 8.008, 10.174], [8.272, 7.332, 5.326], [5.706, 0.946, 7.896], [7.42, 2.161, 9.612], [0.286, 10.134, 8.876], [5.2, 6.271, 6.952], [8.322, 10.027, 5.131], [3.523, 3.583, 7.898], [0.731, 0.948, 9.657], [2.093, 4.584, 11.789], [0.488, 4.485, 12.084], [8.739, 8.882, 11.62], [2.605, 4.09, 5.425], [10.39, 8.672, 8.329], [1.786, 0.587, 10.817], [9.15, 6.277, 11.576], [8.497, 2.112, 10.84], [7.562, 9.943, 11.3], [9.685, 4.774, 11.207], [1.323, 4.971, 5.8], [8.034, 4.657, 5.522], [4.728, 7.453, 5.946], [4.507, 6.543, 8.4], [7.152, 0.854, 8.647], [3.943, 8.838, 6.242], [2.509, 7.789, 9.903], [4.949, 4.838, 6.248], [10.014, 4.719, 9.633], [9.481, 3.463, 7.346], [6.614, 1.457, 5.45], [8.233, 0.871, 7.428], [0.058, 4.29, 5.06], [7.328, 10.094, 9.683], [3.601, 9.988, 15.899], [3.884, 7.877, 9.044], [1.112, 4.947, 7.428], [1.286, 8.006, 5.781], [9.951, 1.679, 10.324], [3.742, 2.244, 10.109], [4.82, 10.1, 5.815], [6.773, 6.34, 7.213], [8.556, 3.61, 11.495], [9.994, 7.738, 9.578], [9.26, 3.594, 5.729], [5.319, 1.043, 6.305], [2.69, 3.04, 9.157], [3.533, 8.517, 12.217], [3.362, 0.976, 11.046], [9.29, 6.03, 7.411], [9.034, 8.709, 5.702], [0.013, 8.662, 5.052], [8.076, 6.075, 6.329], [2.578, 8.879, 5.392], [1.52, 6.485, 5.303], [8.101, 0.973, 5.805], [6.203, 9.439, 12.069], [2.309, 7.651, 11.521], [9.797, 7.738, 11.174], [0.75, 7.967, 11.868], [3.565, 8.89, 7.821], [4.25, 2.17, 5.909], [4.317, 10.332, 10.415], [7.96, 0.936, 11.857], [7.013, 5.458, 23.241], [1.045, 8.851, 16.728], [4.301, 5.695, 23.341], [5.031, 9.118, 19.67], [1.902, 3.75, 19.767], [6.082, 0.312, 19.887], [8.107, 1.863, 18.272], [4.417, 1.792, 23.381], [8.325, 0.343, 23.383], [6.953, 3.75, 19.843], [9.792, 3.482, 19.383], [1.26, 9.322, 18.605], [2.564, 6.417, 20.43], [7.082, 7.385, 22.555], [1.519, 3.651, 21.772], [5.379, 7.408, 23.774], [0.099, 3.575, 23.36], [0.367, 7.5, 19.505], [7.097, 5.562, 16.651], [2.992, 3.662, 14.934], [1.917, 0.594, 19.816], [1.751, 10.476, 15.728], [8.42, 1.373, 21.007], [6.461, 3.247, 17.148], [9.675, 9.166, 23.176], [1.188, 0.876, 17.525], [3.532, 5.267, 19.182], [4.861, 6.293, 18.224], [2.684, 2.077, 18.477], [8.141, 8.143, 23.948], [8.428, 6.268, 21.41], [9.291, 5.195, 22.935], [5.808, 2.042, 21.948], [5.978, 2.154, 18.765], [2.831, 2.202, 22.299], [5.011, 5.482, 21.526], [4.377, 1.056, 17.902], [2.447, 5.108, 22.778], [3.096, 0.084, 23.54], [8.6, 9.099, 21.466], [6.503, 3.964, 21.793], [1.404, 10.212, 13.818], [3.545, 9.512, 21.195], [1.635, 5.01, 15.223], [10.374, 6.855, 23.421], [4.29, 9.022, 23.01], [6.595, 7.297, 17.682], [8.862, 7.961, 19.6], [4.748, 3.742, 23.855], [5.609, 0.103, 23.501], [8.136, 3.382, 22.839], [4.835, 4.294, 15.294], [1.961, 5.638, 17.907], [0.339, 5.337, 19.126], [4.331, 3.281, 19.23], [9.502, 1.887, 22.718], [5.554, 9.032, 17.547], [0.323, 0.437, 23.328], [6.671, 7.745, 19.629], [9.636, 1.443, 19.416], [6.945, 0.202, 21.875], [8.296, 4.135, 18.06], [2.414, 3.321, 16.957], [2.994, 7.435, 23.236], [1.804, 0.306, 21.807], [8.804, 5.91, 18.915], [1.411, 6.913, 22.029], [5.916, 8.856, 21.607], [0.396, 1.897, 21.251], [0.217, 5.238, 21.325], [0.953, 8.882, 22.144], [9.884, 9.919, 19.277], [5.99, 4.459, 16.298], [5.553, 4.796, 11.021], [3.622, 1.013, 12.595], [1.324, 4.615, 16.739], [3.302, 9.151, 18.524], [9.798, 6.928, 15.297], [3.529, 7.18, 15.559], [2.368, 0.855, 13.497], [2.972, 3.771, 12.807], [4.198, 9.919, 17.32], [10.223, 4.58, 17.208], [5.847, 1.086, 14.877], [8.381, 8.182, 17.699], [2.404, 1.766, 14.754]]}, "structure_after_r2SCAN": {"cell_angstrom": [10.5, 10.5, 29.0], "elements": "O O O Si O O Si Si O O O O O O Si O O Si Si O O O Si O O Si Si Si Si O O O Si Si O O O O O O O O O Si O Si O O O O O O Si Si Si O Si O Si O Si O O Si O Si Si O O O O O O O Hf Hf O O O Hf O O O Hf O Hf Hf O O O O Hf O Hf O O Hf O Hf O Hf O O Hf O Hf O O O O O O Hf O O O O Hf Hf Hf O O O O O Hf O Hf O O O Hf Hf Hf O O Hf O Hf O O O O O Be Cs O Be O Cs Cs Be O Be O Cs O O", "tags": "01010100010011000111100111110000001010000111001100110011100000001111001121211112211112222111111121111222212212222111221122211112121121122122112111111111111111", "positions_angstrom": [[1.491, 1.993, 8.675], [2.213, 4.22, 10.188], [9.067, 2.102, 5.169], [4.792, 9.112, 11.333], [9.126, 8.83, 7.326], [2.594, 6.121, 11.948], [10.117, 4.784, 8.05], [3.852, 3.66, 6.338], [1.049, 8.034, 7.393], [5.103, 8.062, 10.141], [8.272, 7.332, 5.326], [5.706, 0.946, 7.896], [7.426, 2.169, 9.582], [0.286, 10.134, 8.874], [5.2, 6.271, 6.952], [8.322, 10.027, 5.131], [3.523, 3.583, 7.898], [0.727, 0.956, 9.661], [2.097, 4.569, 11.805], [0.484, 4.47, 12.076], [8.754, 8.899, 11.608], [2.605, 4.09, 5.425], [10.39, 8.672, 8.329], [1.769, 0.594, 10.83], [9.159, 6.283, 11.574], [8.483, 2.125, 10.821], [7.567, 9.951, 11.293], [9.684, 4.776, 11.206], [1.323, 4.971, 5.8], [8.034, 4.657, 5.522], [4.728, 7.453, 5.946], [4.507, 6.543, 8.4], [7.152, 0.854, 8.647], [3.943, 8.838, 6.242], [2.524, 7.782, 9.908], [4.949, 4.838, 6.248], [10.0, 4.723, 9.627], [9.481, 3.463, 7.346], [6.614, 1.457, 5.45], [8.233, 0.871, 7.428], [0.058, 4.29, 5.06], [7.334, 10.092, 9.672], [3.506, 10.01, 16.021], [3.896, 7.872, 9.05], [1.112, 4.947, 7.428], [1.286, 8.006, 5.781], [9.936, 1.69, 10.301], [3.728, 2.242, 10.144], [4.82, 10.1, 5.815], [6.773, 6.34, 7.213], [8.551, 3.615, 11.497], [9.992, 7.737, 9.57], [9.26, 3.594, 5.729], [5.319, 1.043, 6.305], [2.703, 3.041, 9.179], [3.561, 8.488, 12.218], [3.34, 0.988, 11.095], [9.29, 6.03, 7.411], [9.034, 8.709, 5.702], [0.013, 8.662, 5.052], [8.076, 6.075, 6.329], [2.578, 8.879, 5.392], [1.52, 6.485, 5.303], [8.101, 0.973, 5.805], [6.218, 9.422, 12.065], [2.322, 7.641, 11.526], [9.806, 7.744, 11.171], [0.761, 7.974, 11.848], [3.565, 8.89, 7.821], [4.25, 2.17, 5.909], [4.307, 10.358, 10.452], [7.935, 0.956, 11.837], [6.953, 5.486, 23.332], [0.938, 8.863, 16.806], [4.241, 5.723, 23.432], [4.957, 9.154, 19.782], [1.824, 3.748, 19.836], [6.041, 0.32, 19.972], [8.027, 1.881, 18.362], [4.358, 1.82, 23.472], [8.265, 0.371, 23.474], [6.875, 3.768, 19.928], [9.67, 3.521, 19.496], [1.158, 9.326, 18.693], [2.499, 6.437, 20.5], [7.023, 7.413, 22.646], [1.459, 3.679, 21.863], [5.32, 7.436, 23.865], [0.039, 3.603, 23.452], [0.266, 7.528, 19.577], [7.007, 5.579, 16.672], [2.901, 3.639, 15.048], [1.809, 0.6, 19.885], [1.663, 10.479, 15.799], [8.357, 1.403, 21.096], [6.341, 3.262, 17.245], [9.616, 9.193, 23.267], [1.126, 0.911, 17.584], [3.432, 5.253, 19.261], [4.771, 6.2, 18.229], [2.606, 2.07, 18.595], [8.082, 8.171, 24.039], [8.368, 6.296, 21.501], [9.232, 5.222, 23.026], [5.748, 2.069, 22.039], [5.906, 2.168, 18.893], [2.772, 2.229, 22.39], [4.952, 5.51, 21.617], [4.302, 1.03, 18.045], [2.387, 5.135, 22.869], [3.036, 0.112, 23.631], [8.54, 9.126, 21.557], [6.443, 3.991, 21.884], [1.439, 10.133, 13.872], [3.489, 9.576, 21.281], [1.531, 4.967, 15.296], [10.315, 6.882, 23.512], [4.231, 9.05, 23.102], [6.489, 7.293, 17.774], [8.765, 8.005, 19.673], [4.689, 3.77, 23.946], [5.549, 0.13, 23.592], [8.076, 3.41, 22.93], [4.789, 4.304, 15.3], [1.848, 5.633, 17.98], [0.231, 5.35, 19.217], [4.249, 3.275, 19.344], [9.443, 1.915, 22.809], [5.435, 9.007, 17.627], [0.264, 0.465, 23.419], [6.57, 7.738, 19.712], [9.568, 1.476, 19.521], [6.885, 0.23, 21.966], [8.2, 4.136, 18.152], [2.395, 3.321, 17.039], [2.934, 7.463, 23.328], [1.745, 0.333, 21.898], [8.716, 5.94, 18.957], [1.351, 6.94, 22.12], [5.856, 8.884, 21.699], [0.336, 1.929, 21.336], [0.166, 5.261, 21.398], [0.893, 8.909, 22.235], [9.78, 9.946, 19.332], [5.9, 4.473, 16.384], [5.686, 4.927, 12.494], [3.597, 1.004, 12.645], [1.224, 4.597, 16.831], [3.196, 9.143, 18.627], [9.716, 6.917, 15.459], [3.341, 7.199, 15.734], [2.37, 0.803, 13.58], [2.955, 3.775, 12.859], [4.077, 9.909, 17.453], [10.144, 4.528, 17.285], [5.901, 0.918, 15.21], [8.253, 8.224, 17.765], [2.304, 1.765, 14.788]]}, "run_times": ["melt and quench of 2 cells with the learned potential PET-MAD, 64 runs (158 atoms): 2,095 to 4,221 s each on 4 vCPUs (AMD EPYC, Intel Xeon).", "r²SCAN relaxation, 125 runs (158 atoms): 93 to 1,151 s each on 16 vCPUs (AMD EPYC, Intel Xeon).", "HSE06 single point, 4 runs (158 atoms): 336 to 896 s each on 16 vCPUs (AMD EPYC, Intel Xeon)."]}